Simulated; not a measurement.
{"formula": "V6O13", "space_group": "C2/m", "property": "relaxed structure and ground state", "method": {"name": "vdW-DF3-opt2", "program": "VASP 6.6.1", "in_general": "The crystal is relaxed with density functional theory in VASP, a plane-wave PAW code, using vdW-DF3-opt2, a nonlocal van der Waals functional, with spin. DFT starts from a learned potential's guess (PET-MAD or PET-OMat) where that lies near the starting structure, and from the starting structure too where the guess goes far. A few collinear magnetic orders are tried wherever a moment survives, and the relaxation keeps the starting symmetry unless such an order lowers it. All this is at 0 K, for perfectly ordered crystals, without zero-point energy, spin–orbit coupling or a Hubbard U. VASP gives the energies, forces and stresses, and our own optimiser moves the atoms and the cell, with the stress corrected for the finite cutoff.", "caveats": ["This functional's exchange is a GGA's, which makes a magnetic insulator's gap far too narrow, or closes it. In our test rev-vdW-DF2 gave NiCl₂ 1.0 eV, where HSE06 gave 4.2.", "The ground state's runs didn't search the filling of the open d or f shell, so a state of lower energy, perhaps with a gap, may have been missed."]}, "notes": ["This functional's exchange is a GGA's, which makes a magnetic insulator's gap far too narrow, or closes it. In our test rev-vdW-DF2 gave NiCl₂ 1.0 eV, where HSE06 gave 4.2."], "values": {"volume_Å3_per_atom": 11.36, "density_g_per_cm3": 3.95, "formation_energy_eV_per_atom": -2.533, "band_gap_eV": 0.0, "magnetic_order": "antiferromagnetic", "net_spin_moment_μB_per_formula_unit": 0.0, "largest_atomic_spin_moment_μB": 0.62}, "structure": {"cell": {"a": 11.867, "b": 3.665, "c": 10.101, "beta": 100.75}, "sites": [["V", "4i", 0.0888, 0, 0.6361], ["V", "4i", 0.1468, 0, -0.0032], ["V", "4i", 0.21, 0, 0.3627], ["O", "2a", 0, 0, 0], ["O", "4i", 0.0642, 0, 0.4077], ["O", "4i", 0.1142, 0, 0.8044], ["O", "4i", 0.1768, 0, 0.1971], ["O", "4i", 0.254, 0, 0.5945], ["O", "4i", 0.3207, 0, 0.9992], ["O", "4i", 0.38, 0, 0.387]], "relaxed_in": "vdW-DF3-opt2", "starting_structure": "a measured one from the Crystallography Open Database", "before_relaxation": {"space_group": "C2/m", "cell": {"a": 11.922, "b": 3.68, "c": 10.138, "beta": 100.87}, "sites": [["V", "4i", 0.0874, 0, 0.6369], ["V", "4i", 0.1482, 0, 0.0004], ["V", "4i", 0.2132, 0, 0.3651], ["O", "2a", 0, 0, 0], ["O", "4i", 0.0626, 0, 0.4086], ["O", "4i", 0.114, 0, 0.8031], ["O", "4i", 0.1782, 0, 0.2006], ["O", "4i", 0.251, 0, 0.5923], ["O", "4i", 0.3212, 0, 0.9948], ["O", "4i", 0.3819, 0, 0.3878]]}}, "measured": ["Measured at an unlisted temperature: a = 11.922 Å, b = 3.680 Å, c = 10.138 Å and β = 100.87° (Dernier, Materials Research Bulletin 9, 955, 1974; COD 1542187). The relaxed volume is 1.2% smaller. In the measured cell, the relaxed fractional coordinates put every atom within 0.05 Å of its measured place."], "notes_on_the_results": {"notes": ["Relaxed V₆O₁₃: space group C2/m, 19 atoms in the primitive cell, 11.36 Å³ per atom, 3.95 g/cm³", "Neighbours: V1 and V2 have 6 O at 1.67 to 2.27 Å [VO₆ octahedron, uneven bonds, angles 75 to 104°]. V3 has 6 O (1 at 1.65, 4 at 1.87 to 1.99 and 1 at 2.30 Å) [VO₆ octahedron, uneven bonds, angles 77 to 103°]. O1 has 2 V at 1.75 Å (180° apart). O2 has 3 V (1 at 1.79, 1 at 1.87 and 1 at 2.27 Å, the nearest two 152° apart). O3 and O4 have 2 V (1 at 1.65 to 1.67 and 1 at 1.91 to 1.99 Å) (177 to 179° apart). O5 has 4 V (2 at 1.91, 1 at 2.08 and 1 at 2.30 Å). O6 and O7 have 3 V at 1.87 to 2.06 Å. The shortest V–V distance is 3.01 Å.", "Formation energy: −2.533 eV per atom, from bcc V (space group Im-3m) and O₂ molecules.", "Magnetism: undecided, since the lowest states are too close to rank with confidence. One has a net moment of 3.9 μB per formula unit, and the results here are for another, which is antiferromagnetic, with no net moment. Spins are opposed in all of the V1–V3 pairs at 3.01 Å and in all of the V2–V2 pairs at 3.05 Å. The spins form alternating (010) layers, 1.8 Å apart. The pairs that O bridges at over 140° are V–O–V at 3.50 to 3.66 Å (147 to 180°), all parallel. The moments within atomic spheres, whose radii are about 0.4 of each atom's shortest bond and so grow with it, are V1 ±0.33, V2 ±0.62, V3 ±0.41, O1 ±0.10, O2 ±0.05, O3 ±0.05, O4 ±0.05, O6 ±0.04 μB.", "This is the lowest state found from 46 collinear starts. On the structure to which parallel spins first relaxed, rougher runs with fewer k-points give the states these energies in meV per V, by the share of pairs that are opposed: this order (all of V1–V3 at 3.01 Å, all of V2–V2 at 3.06 Å, none of V1–V1 at 3.13 Å, none of V1–V2 at 3.57 Å and none of V2–V3 at 3.62 Å), −17.0; all of V1–V3 at 3.01 Å, all of V2–V2 at 3.06 Å, all of V1–V1 at 3.13 Å, none of V1–V2 at 3.57 Å and none of V2–V3 at 3.62 Å, −16.3; parallel, −14.1; no moments, 0. With each relaxed and with the full k-points, this state lies 0.2 meV per V below parallel spins. The list leaves out further states, from −12.1 up.", "Parallel spins gain 23 meV per V over the state without moments, to which they first led, when they are relaxed from the opposed order's symmetrised structure and larger moments. That shifts atoms by up to 0.04 Å, and the gain includes any tilts or other moves that come with it. The comparison of the orders is with that state.", "Band gap (vdW-DF3-opt2): none, so it is a metal. The density of states at the Fermi level, averaged over about 0.1 eV, is 0.36 per eV per atom."]}, "run_times": {"this_calculation": ["VASP, vdW-DF3-opt2 single point, 55 runs: from 75 s (19 atoms, 96 k-points, light settings) to 2.6 h (38 atoms, 48 k-points, spin-polarised, light settings) on 32 vCPUs, summing to 12 h.", "The learned potential PET-OMat, finite-difference Hessian to precondition DFT's relaxation, 9 runs: from 8 s to 21 s (both of those: 19 atoms) on 4 vCPUs, summing to 2.3 min.", "VASP, vdW-DF3-opt2 relaxation, 9 runs (spin-polarised): from 16 min (19 atoms, 108 k-points, 4 steps) to 94 min (19 atoms, 108 k-points, 8 steps) on 32 vCPUs, summing to 6.0 h.", "VASP, vdW-DF3-opt2 single point with band energies (38 atoms, 120 k-points, bands at 116 k-points, spin-polarised): 1.8 h on 32 vCPUs (AMD EPYC).", "Together these used 627 vCPU-hours."]}}